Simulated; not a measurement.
{"material": "VSi₂ on CdTe(001)", "family": "semiconductors under one contact", "design": {"semiconductor": "CdTe", "face": "(001)", "contact": "VSi2"}, "name": "VSi₂ on CdTe(001)", "semiconductor": "CdTe", "semiconductor_face": "(001)", "contact": "VSi2", "contact_structure": "CrSi₂ type", "contact_space_group": "P6_222", "spin": "none, so any magnetic order is left out", "terminating_element": null, "segregated_element": null, "method": "Periodic cells of alternating semiconductor and contact, each with two interfaces and its own orientation of the contact, which takes the strain. The learned potential PET-MAD chose each cell's endings and arrangement. Our DFT code then relaxed all but the semiconductor's middle in r²SCAN (PAW, 480 eV). A barrier joins r²SCAN's Fermi level to the bulk's HSE06 band edges through the electrostatic potential in that middle, with spin–orbit coupling in the valence edge. It and the interface energy are means of the cell's two interfaces. The interface energy is against the bulk semiconductor and the strained contact, whose strain energy is the learned potential's, at the chemical potentials given, which are in the middle of any range that is left free, and against the pure element for any added atoms. That with no reservoir has each cell at the potentials that favour it least, of those that the two crystals allow. A relaxation has settled once its forces are under 0.12 eV/Å and the next step promises under 0.03 eV, or once they are under 0.35 eV/Å and two steps have gained under 0.03 eV.", "check_against_measurements": {"summary": "The calculated electron barriers were compared with 84 published values, for cleanly laid metals and a few silicides on 16 semiconductors, and their difference between two semiconductors under one contact was 0.42 eV off (root mean square), or 0.38 eV without two partly finished cases. Diamond, SiC, GaN and ZnO were then set aside, as their barriers had been 0.6 to 1.2 eV off in separate checks of changing the contact, and on the other eleven it was 0.30 eV off, against 0.58 eV for predicting none, with barriers that were 0.16 eV too low on average, and nearly 0.4 eV on ZnS, ZnTe and CdTe. The difference between two contacts on one III–V crystal was worse than predicting none, and so was that between two nitrides or other such compounds on Si or Ge. On Ge, counting a later comparison, six of the seven contacts that were calculated under 0.35 eV measure 0.49 to 0.60. The ordered alloys, InAs, GaSb, AlSb, AlP, BP, BAs, BeTe, CdSe, the polar faces of CdS, compound contacts on any of these but Si and Ge, hole barriers, interface energies and the effect of changing the face are unchecked.", "properties": {"electron barrier": {"bar": "missed, with an error in a change of 0.42 eV, against a bar of 0.40 and 1.50 for predicting no change, once two partly finished cases are counted", "least_change_taken_as_resolved": "0.45 eV"}}, "failed": {"a barrier's change between two contacts on one III–V crystal": "an error in a change of 0.22 eV, against a bar of 0.40 and 0.17 for predicting no change", "a barrier's change between two nitrides or other such compounds on Si or Ge": "an error in a change of 0.36 eV, against a bar of 0.40 and 0.26 for predicting no change"}}, "notes": ["every interface is clean and at 0 K; the search lets the outer 3 to 4 Å of each crystal mix, which for a reactive metal can take up most or all of the contact, as that may be only 11 Å thick", "the search is short and can miss the lowest arrangement, and the barriers have no image lowering or band bending", "the k-mesh is shifted to leave out the zone's centre, so states at a band's very edge aren't sampled; a negative barrier means that the Fermi level lies in the band, and its size is rough", "VASP supplied the band edges' small steps from the k-mesh to the true extrema, and the spin–orbit shift"], "caution": "Some of these results are doubtful; see the notes after them.", "electron_barrier_eV": 0.51, "hole_barrier_eV": 0.73, "hse06_band_gap_eV": 1.24, "interface_energy_J_per_m2": 1.62, "interface_energy_with_no_reservoir_J_per_m2": 2.16, "values_are": "means over the cells", "cells_without_a_result": 0, "barrier_standard_error_eV": 0.18, "barrier_standard_error_is": "from the difference between a cell's two interfaces", "chemical_potentials_against_the_elements_eV": {"Cd": -0.57, "Te": -0.57, "V": -0.7, "Si": -0.35}, "cells": [{"contact_face": "(10-10)", "contact_strains_percent": [3.7, -3.5], "area_angstrom2": 86.1, "formula": "Cd27Si59Te33V33", "electron_barrier_eV": 0.44, "hole_barrier_eV": 0.81, "interface_energy_J_per_m2": 1.6, "rough_electron_barriers_at_the_semiconductors_upper_and_lower_faces_from_the_field_in_its_middle_eV": [0.32, 0.55], "k_mesh": [4, 2, 1], "largest_force_eV_per_angstrom": 0.095, "relaxation_settled": true, "thickest_mixed_layer_angstrom": 0.0, "contact_atoms": 92, "contact_atoms_over_3.6_angstrom_from_the_semiconductors": 60, "structure_from_the_learned_potential": {"lattice_angstrom": [[-4.639, 4.639, 0.0], [-9.278, -9.278, 0.0], [-0.328, -2.492, 38.174]], "species": ["Si", "Si", "Si", "Si", "Si", "Si", "V", "V", "V", "Si", "Si", "Si", "Si", "Si", "Si", "Si", "Si", "Si", "V", "V", "V", "V", "V", "V", "Si", "Si", "Te", "Te", "Te", "Cd", "Te", "Cd", "Cd", "Cd", "Te", "Te", "Te", "Te", "Cd", "Cd", "Cd", "Cd", "Te", "Te", "Te", "Te", "Cd", "Cd", "Cd", "Cd", "Te", "Te", "Te", "Te", "Cd", "Cd", "Cd", "Cd", "Te", "Te", "Te", "Te", "Cd", "Cd", "Cd", "Cd", "Te", "Te", "Te", "Te", "Cd", "Cd", "Cd", "Cd", "Te", "Te", "Te", "Te", "Cd", "Cd", "Cd", "Te", "Te", "Te", "Te", "Te", "Si", "Si", "Si", "V", "V", "V", "V", "V", "V", "Si", "Si", "Si", "Si", "Si", "Si", "Si", "Si", "Si", "V", "V", "V", "Si", "Si", "Si", "Si", "Si", "Si", "Si", "Si", "Si", "V", "V", "V", "V", "V", "V", "Si", "Si", "Si", "Si", "Si", "Si", "Si", "Si", "Si", "V", "V", "V", "Si", "Si", "Si", "Si", "Si", "Si", "Si", "Si", "Si", "V", "V", "V", "V", "V", "V", "Si", "Si", "Si"], "cartesian_positions_angstrom": [[-8.143, -3.663, -15.633], [-5.078, -0.541, -15.644], [-8.16, -0.605, -15.639], [-5.101, 2.534, -15.623], [-11.271, -3.674, -15.601], [-11.246, -6.719, -15.596], [-4.297, -2.885, -15.04], [-7.373, -5.966, -14.926], [-1.231, 0.197, -14.923], [-3.581, 0.967, -14.396], [-6.653, 1.024, -14.402], [-6.578, -2.178, -14.396], [-9.647, -2.087, -14.326], [-9.727, -5.234, -14.247], [-12.802, -5.16, -14.241], [-2.862, -1.388, -13.678], [-8.943, -7.497, -13.604], [-5.704, -4.393, -13.614], [-11.206, -3.571, -13.088], [-8.01, -0.674, -13.104], [-8.119, -3.654, -13.089], [-11.338, -6.792, -13.066], [-5.215, -0.431, -13.075], [-5.107, 2.445, -13.05], [-1.136, 0.174, -12.377], [-7.361, -5.935, -12.348], [-6.559, -2.25, -11.413], [-3.529, 0.861, -11.351], [-6.933, 1.155, -11.359], [-9.701, -2.044, -11.106], [-11.35, -5.114, -10.986], [-8.626, -4.907, -10.09], [-4.68, 4.506, -9.931], [-5.328, 0.068, -9.032], [-9.205, -2.512, -8.35], [-9.148, -7.076, -8.291], [-4.687, -2.494, -8.286], [-4.744, 2.526, -7.896], [-6.836, -6.993, -6.603], [-6.918, -2.325, -6.579], [-2.589, -2.29, -6.473], [-11.471, -6.95, -6.57], [-6.959, -4.639, -4.92], [-6.959, 0.0, -4.92], [-2.32, 0.0, -4.92], [-11.598, -4.639, -4.92], [-9.278, -4.639, -3.28], [-4.639, -4.639, -3.28], [-4.639, 0.0, -3.28], [0.0, 0.0, -3.28], [-9.278, -2.32, -1.64], [-4.639, -2.32, -1.64], [-4.639, 2.32, -1.64], [-9.278, -6.959, -1.64], [-11.598, -2.32, 0.0], [-6.959, -2.32, 0.0], [-2.32, -2.32, 0.0], [-2.32, 2.32, 0.0], [-6.959, -4.639, 1.64], [-6.959, 0.0, 1.64], [-2.32, 0.0, 1.64], [-11.598, -4.639, 1.64], [-9.278, -4.639, 3.28], [-4.639, -4.639, 3.28], [-4.639, 0.0, 3.28], [0.0, 0.0, 3.28], [-9.278, -2.32, 4.92], [-4.639, -2.32, 4.92], [-4.639, 2.32, 4.92], [-9.278, -6.959, 4.92], [-6.948, -6.961, 6.536], [-6.966, -2.366, 6.519], [-2.315, -2.381, 6.553], [-2.3, 2.418, 6.597], [-7.383, -0.048, 8.144], [-6.611, -4.65, 8.164], [-11.86, -4.57, 8.27], [-2.088, -0.034, 8.425], [-4.767, -0.083, 8.613], [-9.22, -4.615, 8.737], [-1.973, -0.034, 11.436], [-8.761, -2.947, 11.597], [-8.261, -6.189, 11.61], [-5.146, -3.181, 11.609], [-11.77, -6.339, 11.646], [-5.343, 0.065, 11.668], [-12.356, -3.85, 12.866], [-6.194, 2.419, 12.868], [-9.25, -0.735, 12.911], [-10.015, -4.642, 13.388], [-6.855, -1.59, 13.392], [-7.005, -4.539, 13.411], [-3.881, -1.533, 13.442], [-10.035, -7.602, 13.448], [-3.89, 1.601, 13.501], [-4.647, 3.94, 14.17], [-7.682, 0.78, 14.184], [-10.827, -2.275, 14.204], [-2.304, 0.074, 14.668], [-8.502, -3.087, 14.759], [-11.613, -6.156, 14.766], [-8.498, -6.108, 14.765], [-5.366, -3.045, 14.768], [-5.396, -0.012, 14.781], [-6.174, 2.354, 15.391], [-9.261, -0.749, 15.391], [-12.362, -3.816, 15.396], [-10.065, -7.718, 16.021], [-6.956, -4.628, 16.022], [-6.927, -1.499, 16.025], [-10.042, -4.574, 16.033], [-3.839, 1.608, 16.039], [-3.847, -1.537, 16.036], [-7.714, 0.801, 16.66], [-10.816, -2.283, 16.668], [-4.63, 3.91, 16.663], [-5.391, 0.028, 17.343], [-8.488, -3.067, 17.335], [-11.584, -6.154, 17.351], [-5.402, -3.056, 17.338], [-8.506, -6.141, 17.34], [-2.314, 0.043, 17.342], [-6.171, 2.359, 18.039], [-9.262, -0.741, 18.028], [-12.362, -3.83, 18.041], [-3.835, -1.488, 18.658], [-6.929, -4.587, 18.648], [-10.027, -7.679, 18.661], [-6.959, -1.532, 18.651], [-10.058, -4.626, 18.664], [-3.87, 1.569, 18.666], [-7.718, 0.81, 19.289], [-10.813, -2.288, 19.289], [-4.63, 3.905, 19.304], [-5.413, -3.078, 19.916], [-8.508, -6.18, 19.926], [-2.325, 0.023, 19.938], [-5.387, 0.067, 19.927], [-8.478, -3.043, 19.918], [-11.574, -6.133, 19.941], [-9.265, -0.741, 20.549], [-12.358, -3.836, 20.578], [-6.177, 2.366, 20.573], [-6.947, -1.507, 21.211], [-10.03, -4.62, 21.234], [-3.86, 1.591, 21.257], [-6.944, -4.615, 21.208], [-10.044, -7.702, 21.257], [-3.868, -1.493, 21.228], [-7.728, 0.825, 21.952], [-10.799, -2.302, 21.965], [-4.631, 3.904, 21.998]]}, "structure_relaxed_in_r2scan": {"lattice_angstrom": [[-4.639, 4.639, 0.0], [-9.278, -9.278, 0.0], [-0.336, -2.495, 38.221]], "species": ["Si", "Si", "Si", "Si", "Si", "Si", "V", "V", "V", "Si", "Si", "Si", "Si", "Si", "Si", "Si", "Si", "Si", "V", "V", "V", "V", "V", "V", "Si", "Si", "Te", "Te", "Te", "Cd", "Te", "Cd", "Cd", "Cd", "Te", "Te", "Te", "Te", "Cd", "Cd", "Cd", "Cd", "Te", "Te", "Te", "Te", "Cd", "Cd", "Cd", "Cd", "Te", "Te", "Te", "Te", "Cd", "Cd", "Cd", "Cd", "Te", "Te", "Te", "Te", "Cd", "Cd", "Cd", "Cd", "Te", "Te", "Te", "Te", "Cd", "Cd", "Cd", "Cd", "Te", "Te", "Te", "Te", "Cd", "Cd", "Cd", "Te", "Te", "Te", "Te", "Te", "Si", "Si", "Si", "V", "V", "V", "V", "V", "V", "Si", "Si", "Si", "Si", "Si", "Si", "Si", "Si", "Si", "V", "V", "V", "Si", "Si", "Si", "Si", "Si", "Si", "Si", "Si", "Si", "V", "V", "V", "V", "V", "V", "Si", "Si", "Si", "Si", "Si", "Si", "Si", "Si", "Si", "V", "V", "V", "Si", "Si", "Si", "Si", "Si", "Si", "Si", "Si", "Si", "V", "V", "V", "V", "V", "V", "Si", "Si", "Si"], "cartesian_positions_angstrom": [[-8.141, -3.674, -15.646], [-5.096, -0.538, -15.656], [-8.135, -0.6, -15.661], [-5.084, 2.541, -15.63], [-11.247, -3.686, -15.614], [-11.248, -6.714, -15.609], [-4.291, -2.882, -15.043], [-7.339, -5.987, -14.947], [-1.243, 0.222, -14.966], [-3.587, 0.958, -14.413], [-6.654, 1.058, -14.404], [-6.574, -2.198, -14.406], [-9.614, -2.082, -14.347], [-9.716, -5.242, -14.265], [-12.783, -5.183, -14.258], [-2.857, -1.353, -13.719], [-8.921, -7.504, -13.639], [-5.697, -4.416, -13.665], [-11.165, -3.591, -13.095], [-7.96, -0.676, -13.118], [-8.128, -3.651, -13.111], [-11.329, -6.785, -13.071], [-5.28, -0.43, -13.085], [-5.04, 2.414, -13.032], [-1.153, 0.19, -12.424], [-7.302, -5.931, -12.376], [-6.664, -2.28, -11.358], [-3.51, 0.823, -11.341], [-6.923, 1.161, -11.321], [-9.73, -1.976, -11.026], [-11.352, -5.089, -10.955], [-8.613, -4.928, -10.131], [-4.74, 4.443, -9.976], [-5.345, 0.071, -9.037], [-9.213, -2.539, -8.297], [-9.161, -7.096, -8.309], [-4.68, -2.49, -8.264], [-4.737, 2.529, -7.881], [-6.861, -6.999, -6.609], [-6.907, -2.32, -6.578], [-2.579, -2.29, -6.474], [-11.463, -6.945, -6.585], [-6.959, -4.639, -4.92], [-6.959, 0.0, -4.92], [-2.32, 0.0, -4.92], [-11.598, -4.639, -4.92], [-9.278, -4.639, -3.28], [-4.639, -4.639, -3.28], [-4.639, 0.0, -3.28], [0.0, 0.0, -3.28], [-9.278, -2.32, -1.64], [-4.639, -2.32, -1.64], [-4.639, 2.32, -1.64], [-9.278, -6.959, -1.64], [-11.598, -2.32, 0.0], [-6.959, -2.32, 0.0], [-2.32, -2.32, 0.0], [-2.32, 2.32, 0.0], [-6.959, -4.639, 1.64], [-6.959, 0.0, 1.64], [-2.32, 0.0, 1.64], [-11.598, -4.639, 1.64], [-9.278, -4.639, 3.28], [-4.639, -4.639, 3.28], [-4.639, 0.0, 3.28], [0.0, 0.0, 3.28], [-9.278, -2.32, 4.92], [-4.639, -2.32, 4.92], [-4.639, 2.32, 4.92], [-9.278, -6.959, 4.92], [-6.951, -6.946, 6.548], [-6.967, -2.369, 6.531], [-2.318, -2.401, 6.56], [-2.3, 2.432, 6.6], [-7.381, -0.057, 8.147], [-6.624, -4.648, 8.171], [-11.862, -4.567, 8.257], [-2.086, -0.031, 8.381], [-4.764, -0.055, 8.677], [-9.23, -4.595, 8.819], [-1.898, -0.06, 11.382], [-8.805, -2.934, 11.59], [-8.199, -6.211, 11.608], [-5.111, -3.184, 11.613], [-11.76, -6.351, 11.65], [-5.373, 0.103, 11.672], [-12.377, -3.852, 12.888], [-6.172, 2.428, 12.878], [-9.255, -0.736, 12.922], [-9.986, -4.682, 13.39], [-6.84, -1.621, 13.395], [-7.028, -4.492, 13.411], [-3.911, -1.475, 13.435], [-10.071, -7.598, 13.433], [-3.879, 1.57, 13.502], [-4.64, 3.926, 14.157], [-7.694, 0.793, 14.17], [-10.827, -2.283, 14.186], [-2.295, 0.065, 14.671], [-8.512, -3.091, 14.756], [-11.618, -6.168, 14.764], [-8.493, -6.107, 14.763], [-5.367, -3.03, 14.763], [-5.418, -0.021, 14.792], [-6.155, 2.337, 15.398], [-9.265, -0.745, 15.406], [-12.382, -3.81, 15.404], [-10.071, -7.702, 16.016], [-6.958, -4.607, 16.016], [-6.932, -1.524, 16.021], [-10.046, -4.59, 16.015], [-3.834, 1.586, 16.028], [-3.842, -1.522, 16.025], [-7.712, 0.8, 16.666], [-10.821, -2.28, 16.675], [-4.631, 3.905, 16.668], [-5.394, 0.022, 17.346], [-8.499, -3.07, 17.332], [-11.59, -6.154, 17.347], [-5.391, -3.055, 17.337], [-8.499, -6.14, 17.342], [-2.309, 0.042, 17.343], [-6.167, 2.356, 18.039], [-9.264, -0.741, 18.029], [-12.37, -3.831, 18.041], [-3.841, -1.489, 18.667], [-6.938, -4.587, 18.651], [-10.035, -7.678, 18.667], [-6.955, -1.534, 18.654], [-10.054, -4.631, 18.662], [-3.86, 1.563, 18.671], [-7.719, 0.81, 19.297], [-10.814, -2.29, 19.296], [-4.628, 3.901, 19.319], [-5.418, -3.07, 19.935], [-8.508, -6.176, 19.942], [-2.329, 0.033, 19.953], [-5.387, 0.06, 19.946], [-8.477, -3.051, 19.933], [-11.569, -6.142, 19.958], [-9.266, -0.743, 20.56], [-12.351, -3.841, 20.591], [-6.184, 2.369, 20.588], [-6.953, -1.496, 21.237], [-10.023, -4.623, 21.253], [-3.861, 1.591, 21.288], [-6.942, -4.626, 21.23], [-10.035, -7.703, 21.28], [-3.876, -1.492, 21.255], [-7.739, 0.829, 21.962], [-10.792, -2.312, 21.974], [-4.629, 3.903, 22.005]]}}, {"contact_face": "(10-10)", "contact_strains_percent": [3.7, -3.5], "area_angstrom2": 86.1, "formula": "Cd26Si61Te33V33", "electron_barrier_eV": 0.59, "hole_barrier_eV": 0.65, "interface_energy_J_per_m2": 1.64, "rough_electron_barriers_at_the_semiconductors_upper_and_lower_faces_from_the_field_in_its_middle_eV": [0.94, 0.25], "k_mesh": [4, 2, 1], "largest_force_eV_per_angstrom": 0.113, "relaxation_settled": true, "thickest_mixed_layer_angstrom": 0.0, "contact_atoms": 94, "contact_atoms_over_3.6_angstrom_from_the_semiconductors": 59, "structure_from_the_learned_potential": {"lattice_angstrom": [[4.639, 4.639, 0.0], [-9.278, 9.278, 0.0], [-2.565, -1.321, 38.189]], "species": ["Si", "Si", "Si", "Si", "Si", "Si", "V", "V", "V", "Si", "Si", "Si", "Si", "Si", "Si", "Si", "Si", "Si", "V", "V", "V", "V", "V", "V", "Si", "Si", "Si", "Si", "Te", "Te", "Te", "Te", "Cd", "Cd", "Cd", "Te", "Te", "Te", "Te", "Cd", "Cd", "Cd", "Cd", "Te", "Te", "Te", "Te", "Cd", "Cd", "Cd", "Cd", "Te", "Te", "Te", "Te", "Cd", "Cd", "Cd", "Cd", "Te", "Te", "Te", "Te", "Cd", "Cd", "Cd", "Cd", "Te", "Te", "Te", "Te", "Cd", "Cd", "Cd", "Cd", "Te", "Te", "Te", "Te", "Cd", "Cd", "Cd", "Te", "Te", "Te", "Te", "Te", "Si", "Si", "Si", "V", "V", "V", "V", "V", "V", "Si", "Si", "Si", "Si", "Si", "Si", "Si", "Si", "Si", "V", "V", "V", "Si", "Si", "Si", "Si", "Si", "Si", "Si", "Si", "Si", "V", "V", "V", "V", "V", "V", "Si", "Si", "Si", "Si", "Si", "Si", "Si", "Si", "Si", "V", "V", "V", "Si", "Si", "Si", "Si", "Si", "Si", "Si", "Si", "Si", "V", "V", "V", "V", "V", "V", "Si", "Si", "Si"], "cartesian_positions_angstrom": [[-1.606, 4.631, -15.676], [-1.616, 7.771, -15.666], [1.449, 4.675, -15.671], [1.473, 1.511, -15.67], [-4.725, 10.852, -15.653], [-4.697, 7.729, -15.653], [3.78, 5.401, -15.033], [0.702, 8.521, -15.02], [-2.392, 11.614, -15.011], [-0.084, 3.127, -14.444], [-3.166, 6.24, -14.417], [-6.266, 12.333, -14.406], [-3.14, 9.28, -14.393], [-6.272, 9.311, -14.382], [-0.064, 6.169, -14.32], [-3.961, 13.146, -13.821], [-5.449, 5.448, -13.805], [2.245, 6.945, -13.781], [-1.658, 4.645, -13.13], [1.498, 4.581, -13.123], [-1.661, 7.756, -13.082], [1.489, 1.575, -13.042], [-4.62, 7.806, -13.018], [-4.786, 10.781, -13.022], [-2.385, 11.613, -12.518], [0.666, 8.391, -12.497], [-0.832, 0.823, -12.492], [-0.228, 3.16, -11.947], [-3.134, 6.094, -11.303], [3.105, 3.18, -11.273], [-6.525, 9.198, -11.223], [-2.888, 9.392, -11.227], [0.089, 6.069, -11.151], [-0.166, 9.425, -8.799], [-4.509, 13.796, -8.822], [0.009, 6.776, -8.316], [0.035, 2.535, -8.429], [-4.594, 11.222, -8.104], [-4.737, 7.362, -8.11], [-2.35, 11.602, -6.448], [2.297, 2.324, -6.582], [-2.178, 2.311, -6.603], [-2.408, 6.945, -6.547], [-6.959, 9.278, -4.92], [2.32, 4.639, -4.92], [-2.32, 4.639, -4.92], [-2.32, 9.278, -4.92], [0.0, 9.278, -3.28], [-4.639, 9.278, -3.28], [4.639, 4.639, -3.28], [0.0, 4.639, -3.28], [-4.639, 6.959, -1.64], [-4.639, 11.598, -1.64], [0.0, 2.32, -1.64], [0.0, 6.959, -1.64], [-2.32, 2.32, 0.0], [-2.32, 6.959, 0.0], [-2.32, 11.598, 0.0], [2.32, 2.32, 0.0], [-2.32, 4.639, 1.64], [-2.32, 9.278, 1.64], [-6.959, 9.278, 1.64], [2.32, 4.639, 1.64], [4.639, 4.639, 3.28], [0.0, 4.639, 3.28], [0.0, 9.278, 3.28], [-4.639, 9.278, 3.28], [0.0, 2.32, 4.92], [0.0, 6.959, 4.92], [-4.639, 6.959, 4.92], [-4.639, 11.598, 4.92], [-2.337, 11.629, 6.712], [2.312, 2.202, 6.628], [2.326, 6.714, 6.474], [-2.323, 7.238, 6.474], [-2.329, 4.658, 7.764], [2.568, 4.543, 8.199], [-2.538, 9.282, 8.336], [-6.709, 9.299, 8.412], [0.034, 4.806, 9.138], [0.019, 9.203, 9.285], [-7.098, 9.55, 11.169], [0.298, 6.933, 11.086], [3.814, 4.713, 11.616], [-4.061, 6.451, 11.613], [-2.711, 11.041, 11.644], [-1.19, 3.541, 11.69], [-1.72, 7.28, 12.752], [-5.064, 10.241, 12.832], [1.256, 4.043, 12.853], [2.018, 6.393, 13.293], [-5.725, 7.903, 13.403], [0.384, 1.781, 13.417], [-1.087, 9.609, 13.431], [-4.194, 12.558, 13.471], [-2.608, 4.955, 13.491], [-3.402, 8.757, 14.122], [-6.522, 11.809, 14.14], [-0.292, 5.64, 14.176], [0.489, 7.98, 14.603], [-7.307, 9.512, 14.63], [3.555, 4.846, 14.72], [-1.128, 3.329, 14.734], [-2.606, 11.038, 14.768], [-4.19, 6.471, 14.765], [-1.842, 7.206, 15.36], [-4.964, 10.279, 15.368], [1.227, 4.094, 15.382], [1.96, 6.433, 15.977], [0.478, 1.752, 15.984], [-1.092, 9.53, 16.0], [-5.713, 7.965, 16.008], [-4.211, 12.619, 16.005], [-2.611, 4.864, 16.006], [-6.508, 11.827, 16.632], [-0.315, 5.649, 16.639], [-3.401, 8.747, 16.618], [-7.286, 9.504, 17.311], [-1.107, 3.309, 17.308], [-4.184, 6.421, 17.322], [3.549, 4.878, 17.314], [0.462, 7.975, 17.303], [-2.63, 11.071, 17.326], [-4.959, 10.285, 18.0], [1.221, 4.092, 17.999], [-1.862, 7.195, 17.998], [0.432, 1.791, 18.624], [-2.656, 4.893, 18.626], [-5.746, 7.987, 18.631], [-4.17, 12.585, 18.632], [2.013, 6.396, 18.621], [-1.072, 9.497, 18.627], [-6.512, 11.826, 19.266], [-0.321, 5.644, 19.265], [-3.41, 8.744, 19.267], [3.523, 4.886, 19.892], [0.439, 7.986, 19.889], [-2.654, 11.081, 19.9], [-7.261, 9.492, 19.899], [-1.08, 3.306, 19.892], [-4.162, 6.407, 19.899], [1.222, 4.093, 20.521], [-1.86, 7.198, 20.525], [-4.955, 10.289, 20.525], [0.439, 1.763, 21.212], [-2.646, 4.869, 21.214], [-5.736, 7.964, 21.216], [2.0, 6.42, 21.204], [-1.083, 9.527, 21.21], [-4.18, 12.612, 21.219], [-6.511, 11.82, 21.894], [-0.324, 5.644, 21.896], [-3.409, 8.75, 21.903]]}, "structure_relaxed_in_r2scan": {"lattice_angstrom": [[4.639, 4.639, 0.0], [-9.278, 9.278, 0.0], [-2.559, -1.322, 38.232]], "species": ["Si", "Si", "Si", "Si", "Si", "Si", "V", "V", "V", "Si", "Si", "Si", "Si", "Si", "Si", "Si", "Si", "Si", "V", "V", "V", "V", "V", "V", "Si", "Si", "Si", "Si", "Te", "Te", "Te", "Te", "Cd", "Cd", "Cd", "Te", "Te", "Te", "Te", "Cd", "Cd", "Cd", "Cd", "Te", "Te", "Te", "Te", "Cd", "Cd", "Cd", "Cd", "Te", "Te", "Te", "Te", "Cd", "Cd", "Cd", "Cd", "Te", "Te", "Te", "Te", "Cd", "Cd", "Cd", "Cd", "Te", "Te", "Te", "Te", "Cd", "Cd", "Cd", "Cd", "Te", "Te", "Te", "Te", "Cd", "Cd", "Cd", "Te", "Te", "Te", "Te", "Te", "Si", "Si", "Si", "V", "V", "V", "V", "V", "V", "Si", "Si", "Si", "Si", "Si", "Si", "Si", "Si", "Si", "V", "V", "V", "Si", "Si", "Si", "Si", "Si", "Si", "Si", "Si", "Si", "V", "V", "V", "V", "V", "V", "Si", "Si", "Si", "Si", "Si", "Si", "Si", "Si", "Si", "V", "V", "V", "Si", "Si", "Si", "Si", "Si", "Si", "Si", "Si", "Si", "V", "V", "V", "V", "V", "V", "Si", "Si", "Si"], "cartesian_positions_angstrom": [[-1.605, 4.64, -15.674], [-1.621, 7.749, -15.669], [1.438, 4.653, -15.671], [1.471, 1.533, -15.669], [-4.728, 10.828, -15.664], [-4.695, 7.744, -15.662], [3.767, 5.397, -15.056], [0.707, 8.52, -15.067], [-2.391, 11.608, -15.048], [-0.116, 3.11, -14.425], [-3.172, 6.232, -14.427], [-6.257, 12.332, -14.414], [-3.138, 9.263, -14.407], [-6.274, 9.31, -14.396], [-0.066, 6.17, -14.324], [-3.961, 13.147, -13.819], [-5.45, 5.425, -13.818], [2.23, 6.945, -13.797], [-1.658, 4.644, -13.126], [1.478, 4.579, -13.128], [-1.68, 7.729, -13.09], [1.51, 1.604, -13.045], [-4.596, 7.833, -13.038], [-4.802, 10.736, -13.048], [-2.369, 11.612, -12.562], [0.672, 8.397, -12.521], [-0.85, 0.85, -12.536], [-0.212, 3.183, -11.929], [-3.174, 6.049, -11.288], [3.169, 3.209, -11.291], [-6.593, 9.157, -11.212], [-2.845, 9.434, -11.226], [0.119, 6.083, -11.117], [-0.196, 9.427, -8.872], [-4.436, 13.797, -8.877], [-0.002, 6.781, -8.29], [0.032, 2.541, -8.422], [-4.596, 11.226, -8.089], [-4.744, 7.365, -8.104], [-2.35, 11.6, -6.456], [2.305, 2.328, -6.587], [-2.187, 2.311, -6.607], [-2.431, 6.948, -6.549], [-6.959, 9.278, -4.92], [2.32, 4.639, -4.92], [-2.32, 4.639, -4.92], [-2.32, 9.278, -4.92], [0.0, 9.278, -3.28], [-4.639, 9.278, -3.28], [4.639, 4.639, -3.28], [0.0, 4.639, -3.28], [-4.639, 6.959, -1.64], [-4.639, 11.598, -1.64], [0.0, 2.32, -1.64], [0.0, 6.959, -1.64], [-2.32, 2.32, 0.0], [-2.32, 6.959, 0.0], [-2.32, 11.598, 0.0], [2.32, 2.32, 0.0], [-2.32, 4.639, 1.64], [-2.32, 9.278, 1.64], [-6.959, 9.278, 1.64], [2.32, 4.639, 1.64], [4.639, 4.639, 3.28], [0.0, 4.639, 3.28], [0.0, 9.278, 3.28], [-4.639, 9.278, 3.28], [0.0, 2.32, 4.92], [0.0, 6.959, 4.92], [-4.639, 6.959, 4.92], [-4.639, 11.598, 4.92], [-2.344, 11.603, 6.693], [2.302, 2.234, 6.622], [2.324, 6.726, 6.475], [-2.324, 7.246, 6.471], [-2.323, 4.668, 7.773], [2.553, 4.568, 8.205], [-2.558, 9.288, 8.335], [-6.673, 9.295, 8.341], [0.03, 4.828, 9.181], [0.008, 9.238, 9.27], [-7.002, 9.557, 11.089], [0.269, 6.998, 11.156], [3.874, 4.714, 11.613], [-4.051, 6.527, 11.6], [-2.737, 11.032, 11.632], [-1.142, 3.544, 11.705], [-1.778, 7.268, 12.754], [-5.063, 10.271, 12.838], [1.267, 4.04, 12.881], [2.071, 6.438, 13.314], [-5.784, 7.885, 13.391], [0.385, 1.744, 13.417], [-1.014, 9.616, 13.413], [-4.168, 12.56, 13.484], [-2.652, 4.924, 13.498], [-3.408, 8.775, 14.118], [-6.522, 11.803, 14.137], [-0.291, 5.617, 14.17], [0.508, 7.96, 14.633], [-7.305, 9.511, 14.645], [3.561, 4.838, 14.717], [-1.133, 3.329, 14.752], [-2.59, 11.028, 14.772], [-4.212, 6.479, 14.761], [-1.846, 7.186, 15.306], [-4.948, 10.289, 15.38], [1.215, 4.072, 15.392], [1.976, 6.423, 15.983], [0.463, 1.74, 15.99], [-1.071, 9.518, 15.994], [-5.731, 7.967, 16.004], [-4.194, 12.616, 16.004], [-2.637, 4.859, 16.005], [-6.509, 11.821, 16.647], [-0.322, 5.642, 16.644], [-3.4, 8.736, 16.624], [-7.282, 9.502, 17.318], [-1.105, 3.314, 17.321], [-4.179, 6.426, 17.318], [3.549, 4.869, 17.313], [0.457, 7.954, 17.303], [-2.624, 11.056, 17.326], [-4.952, 10.284, 18.005], [1.222, 4.086, 18.008], [-1.86, 7.19, 18.008], [0.432, 1.779, 18.642], [-2.66, 4.878, 18.635], [-5.742, 7.977, 18.638], [-4.168, 12.59, 18.641], [2.018, 6.4, 18.633], [-1.064, 9.499, 18.633], [-6.506, 11.823, 19.284], [-0.32, 5.637, 19.273], [-3.403, 8.74, 19.276], [3.53, 4.882, 19.916], [0.448, 7.977, 19.908], [-2.641, 11.08, 19.922], [-7.268, 9.483, 19.918], [-1.087, 3.298, 19.915], [-4.166, 6.404, 19.916], [1.217, 4.087, 20.548], [-1.856, 7.192, 20.549], [-4.953, 10.281, 20.547], [0.444, 1.758, 21.238], [-2.646, 4.86, 21.241], [-5.724, 7.959, 21.24], [2.0, 6.416, 21.227], [-1.079, 9.526, 21.23], [-4.186, 12.607, 21.249], [-6.509, 11.818, 21.912], [-0.323, 5.638, 21.914], [-3.402, 8.745, 21.915]]}}], "notes_on_the_results": {"notes": ["in cells 1 and 2 the two interfaces together are rich in the semiconductor's anions, as the search could choose among a face's endings and add atoms; a real contact with fewer to draw on could have another barrier", "the search could add or remove atoms at the chemical potentials given, as if from a reservoir, and the interface energy includes what that gained; had the two crystals been their only source, with pure elements left over, the same cells would give 2.16 J/m², or less if those elements reacted in turn", "the calculated gap is 0.2 to 0.4 eV narrower than the measured one"]}, "run_times": ["structure search with the learned potential PET-MAD, 2 runs (152 to 153 atoms): 1,147 to 1,166 s each on 16 vCPUs (AMD EPYC).", "r²SCAN relaxation in our DFT code, 2 runs (152 to 153 atoms): 165 to 349 s each on 16 vCPUs (Intel Xeon).", "r²SCAN single point in our DFT code (152 atoms): 499 s on 16 vCPUs (AMD EPYC).", "r²SCAN single point in our DFT code (153 atoms): 255 s on 16 vCPUs (Intel Xeon)."]}